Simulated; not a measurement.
{"formula": "Mg5Cu4Zn", "space_group": "P4/mmm", "property": "Bader charges", "method": {"name": "r²SCAN, with Bader's analysis of the density", "program": "our DFT code", "known_error": "In our tests on over 100 crystals, our DFT code's and VASP's mean charges of an element differed by 0.01 e in the median, and by about 0.3 e at most, in perchlorates, where our DFT code's match a calculation with all the electrons."}, "notes": ["Sites are numbered by element in the order of the structure's list, and are given only where an element's atoms differ by 0.05 e or more.", "A Bader charge is not an oxidation state: in a salt it's usually smaller, and in an alloy it also counts how the atoms share the space.", "Our own script averages the atoms' charges, and gives any maximum of the density on a bond between two like atoms of a non-metal or metalloid to those atoms.", "Electrons between the atoms, as in an electride, count as an atom's unless the density has a maximum there."], "structure": {"cell": {"a": 3.15, "c": 15.713}, "sites": [["Mg", "1a", 0, 0, 0], ["Mg", "2g", 0, 0, 0.1956], ["Mg", "2g", 0, 0, 0.3909], ["Cu", "2h", 0.5, 0.5, 0.0981], ["Cu", "2h", 0.5, 0.5, 0.293], ["Zn", "1d", 0.5, 0.5, 0.5]], "relaxed_in": "r²SCAN", "starting_structure": "a calculated one from the Alexandria database"}, "values": {"mean_charges_e": {"Mg": 1.55, "Cu": -1.59, "Zn": -1.4}, "charges_of_unlike_sites_e": {"Cu1": -1.55, "Cu2": -1.63}, "mean_basin_volumes_Å3": {"Mg": 5.9, "Cu": 24.9, "Zn": 26.6}}, "ground_state": {"method": "r²SCAN", "program": "our DFT code", "energy_above_hull_meV_per_atom": 71, "magnetic_order": "none"}, "run_times": {"this_property": ["Our DFT code, r²SCAN single point with Bader charges (10 atoms, 576 k-points): 26 s on 4 vCPUs (AMD EPYC)."]}}